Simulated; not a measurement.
{"formula": "Ba(H2PO2)2", "space_group": "Ccce", "property": "relaxed structure and formation energy", "method": {"name": "r²SCAN+rVV10", "program": "dft", "known_error": "On layered crystals in our tests, it missed measured formation enthalpies by 0.08 eV per atom and volumes by 1.9% on average. Its competing phases and elements may have used one too. Put on one zero, their energies agreed within 0.13 meV per atom in nine of ten, but about one magnetic run in fifty ended in another state."}, "notes": ["The hull is built from a list of measured and predicted phases of these elements, in the same method. Most of those were relaxed by a learned potential and then loosely by DFT, which in a few left the potential's cell as it was.", "The formation energy leaves out zero-point energy, which matters with so much hydrogen.", "The formation energy is relative to bcc Ba, H₂ molecules, black P (measured enthalpies usually start from red P or else from white P, which lies higher) and O₂ molecules.", "Our list of phases has no other structure of this formula, so none was compared.", "The gap in r²SCAN+rVV10 is typically 20 to 30% too narrow, by our tests."], "caution": "Some of these results are doubtful; see the notes after them.", "values": {"formation_energy_eV_per_atom": -1.646, "energy_above_hull_meV_per_atom": 53, "cohesive_energy_eV_per_atom": 4.38, "band_gap_eV": 5.47, "gap_is_direct": false, "least_direct_gap_eV": 5.66, "density_g_per_cm3": 3.07, "volume_Å3_per_atom": 13.12, "magnetic_order": "none", "dimensions_of_bonding": 2, "is_polar": false, "nearest_neighbours_Å": {"H–P": 1.41, "P–O": 1.52, "Ba–O": 2.77}, "neighbours": {"Ba": "8 O at 2.77 Å [BaO₈ square antiprism]", "H": "1 P at 1.41 Å", "P": "2 H at 1.41 Å and 2 O at 1.52 Å (O–P–O 117°)", "O": "1 P at 1.52 Å and 2 Ba at 2.77 Å"}, "lowest_mixture_of_other_formulas": [{"formula": "BaHPO4", "space_group": "Pnma", "share_of_atoms": 0.636, "formation_energy_eV_per_atom": -2.654, "structure_is_from": "the Materials Project"}, {"formula": "PH3", "space_group": "Pnma", "share_of_atoms": 0.364, "formation_energy_eV_per_atom": -0.027, "structure_is_from": "our own calculations"}], "energy_above_that_mixture_meV_per_atom": 53}, "measured": ["Measured at an unlisted temperature: a = 6.239 Å, b = 15.584 Å and c = 6.173 Å (Kuratieva et al., Acta Crystallographica C, 2005; COD 2014761). The relaxed volume is 3.8% smaller. In the measured cell, the relaxed fractional coordinates put every atom but H within 0.08 Å of its measured place, and every H within 0.26 Å. A measured place of H is often rough, above all where it was found with X-rays, which hardly see H and put it too near the atom that it is bonded to.", "Measured on BaH4(PO2)2 (phase not stated): density 2.9 g/cm³ (powder).", "Measured on Ba(H2PO2)2 (phase not stated): formation enthalpy -421.2 kcal/mol, or -1.66 eV/atom (298 K).", "Measured on Ba(H2PO2)2 (phase not stated): formation enthalpy -1762.3 kJ/mol (298 K).", "Measured: volume 13.64 Å³/atom (296 K, diffraction)."], "structure": {"origin_choice": 2, "cell": {"a": 6.259, "b": 15.062, "c": 6.125}, "sites": [["Ba", "4a", 0, 0.25, 0.25], ["H", "16i", 0.1208, 0.0436, 0.6195], ["P", "8f", 0, 0.6021, 0.25], ["O", "16i", 0.1497, 0.1543, 0.896]], "relaxed_in": "r²SCAN+rVV10", "before_relaxation": {"source": "a measured one from the Crystallography Open Database", "space_group": "Ccce", "origin_choice": 2, "cell": {"a": 6.239, "b": 15.584, "c": 6.173}, "sites": [["Ba", "4a", 0, 0.25, 0.25], ["H", "16i", 0.115, 0.059, 0.632], ["P", "8f", 0, 0.607, 0.25], ["O", "16i", 0.1467, 0.1571, 0.8954]]}}, "notes_on_the_results": {"notes": ["DFT reaches this structure both by itself and after a learned potential has taken the relaxation's first steps. No distortion of lower symmetry was looked for, except any that an order of spins or orbitals brings, so the crystal may be unstable against one.", "In a separate calculation of its elastic constants at 0 K, a strain lowered the structure's energy, so it came out mechanically unstable. These values are for it undistorted.", "The strongest bonds, judged by their lengths, form layers, and the shortest contact between those is H–H at 2.08 Å.", "No moments survive from a start with parallel spins.", "The band gap is indirect, from a point near k = (0, 0, 0.2) to the zone-boundary point k = (0, 1, 0). The least direct gap lies at the zone-boundary point k = (0, 1, 0). Here k is in the reciprocal axes of the conventional cell."]}, "run_times": {"relaxation_and_ground_state": ["r²SCAN+rVV10 single point, 2 runs (22 atoms, 36 k-points, spin-polarised): 21 s each on 4 vCPUs (AMD EPYC).", "r²SCAN+rVV10 relaxation, 4 runs (22 atoms): from 9 s (24 k-points, 6 steps) to 17 s (36 k-points, 10 steps) on 16 vCPUs (AMD EPYC), summing to 47 s.", "r²SCAN+rVV10 single point with band energies (22 atoms, 36 k-points, bands at 63 k-points): 10 s on 16 vCPUs (AMD EPYC).", "r²SCAN+rVV10 single point with band energies (22 atoms, 36 k-points, bands at 11 k-points): 11 s on 4 vCPUs (AMD EPYC).", "Together these used 19 vCPU-minutes."]}}